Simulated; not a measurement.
{"formula": "Na2CeThSe4", "space_group": "P2/m", "property": "band gap", "method": {"name": "HSE06, without phonons or spin–orbit coupling", "program": "dft", "known_error": "In our tests HSE06 left no gap in two magnets that are measured to have one of about 1 eV or more."}, "notes": ["The calculation keeps the crystal's symmetry, so it could miss a gap that needs orbitals or charges to order, or atoms to pair.", "The remaining notes are on the crystal's structure and ground state.", "r²SCAN leaves the 4f electron of trivalent Ce at the Fermi level, which can make an insulator a metal. A partly filled 4f shell has several states in r²SCAN, and a calculation can end in one that is up to 0.1 eV per atom above the lowest.", "r²SCAN+rVV10 can give a metal moments that are too large, or that the real one lacks, and can choose the wrong order."], "caution": "The crystal's structure or ground state is in some doubt; see the notes after the results.", "values": {"band_gap_eV": 0.0}, "structure": {"cell": {"a": 7.335, "b": 4.216, "c": 7.346, "beta": 109.23}, "sites": [["Na", "1a", 0, 0, 0], ["Na", "1e", 0.5, 0.5, 0], ["Ce", "1f", 0, 0.5, 0.5], ["Th", "1g", 0.5, 0, 0.5], ["Se", "2m", 0.2545, 0, 0.7451], ["Se", "2n", 0.2559, 0.5, 0.2543]], "relaxed_in": "r²SCAN+rVV10", "starting_structure": "a calculated one from the Alexandria database"}, "ground_state": {"method": "r²SCAN+rVV10", "program": "dft", "energy_above_hull_meV_per_atom": 38, "band_gap_eV": 0.0, "band_gap_with_spin_orbit_eV": 0.0, "magnetic_order": "antiferromagnetic", "kind_of_order_is_decided_in_this_method": false}, "notes_on_the_results": {"notes": ["The remaining notes are on the crystal's structure and ground state.", "The magnetic order is undecided, since the lowest states are too close to rank with confidence."]}, "run_times": {"this_property": ["HSE06 single point with band energies, 2 runs (16 atoms, 40 k-points, bands at 12 k-points, spin-polarised): 23 to 35 min each on 32 vCPUs.", "PBEsol+U single point, 2 runs (16 atoms, 6 k-points, spin-polarised): 20 to 57 s each on 4 vCPUs (Intel Xeon).", "PBEsol+U search for the lowest filling of the orbitals (16 atoms, 6 k-points, spin-polarised, light settings): 97 s on 4 vCPUs (Intel Xeon).", "Together these used 31 vCPU-hours."]}}